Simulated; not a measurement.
{"formula": "YPdGe2", "space_group": "R-3m", "property": "orbital make-up of the electronic states", "method": {"name": "r²SCAN, with Löwdin's projections of the states", "program": "our DFT code", "known_error": "In our tests on 61 crystals, our DFT code and VASP agreed within 0.05 eV on a centre and 1 point on a share nine times in ten, but another choice of orbitals often changes a share by 10 to 60% of itself, and typically moves a centre by 0.1 eV, or by 0.3 for an early metal's d and 0.7 for a metal's p."}, "notes": ["Our DFT code projects the states on free atoms' orbitals, made orthogonal by Löwdin's method, and our own script averages over energy, so counts and shares are approximate.", "A shell's centre is the mean energy of the middle 80% of its filled states, over all its element's atoms, and its marks are the means around their 10% and 90% points. Its count includes its share of the bonds, so a formally empty shell has one too.", "Energies are from the Fermi level, and states are counted down to −12 eV, or −17 for Y 4d, Ge 4s and Ge 4p. A shell may have gaps between its marks, so its centre is a mean and needn't be a level. Weight in a distant band can pull a mark far out, and the centre too.", "Densities of states are of both spins, and are converged to about 5%, except beside narrow peaks and in dips. Those at the Fermi level are averaged over about 0.1 eV, so beside a steep edge they take in its tail.", "The rest of the states lies in shells that aren't named, such as most elements' outer s, or in no orbital, as between the atoms. Most metals' empty p shells aren't projected on, so their neighbours' counts and shares take in part of that weight.", "The d shell of Y is wide enough to take in part of the neighbours' states, so its weight in the filled states and at the Fermi level can be too high."], "caution": "The crystal's structure or ground state is in some doubt; see the notes after the results.", "values": {"filled_shells": {"Y 4d": {"electrons_per_atom": 2.2, "centre_eV": -2.9, "lower_mark_eV": -8.4, "upper_mark_eV": -0.5}, "Pd 4d": {"electrons_per_atom": 9.2, "centre_eV": -4.08, "lower_mark_eV": -6.0, "upper_mark_eV": -2.3}, "Ge 4s": {"electrons_per_atom": 1.4, "centre_eV": -9.16, "lower_mark_eV": -11.2, "upper_mark_eV": -4.2}, "Ge 4p": {"electrons_per_atom": 2.8, "centre_eV": -3.45, "lower_mark_eV": -6.8, "upper_mark_eV": -1.0}}, "states_at_the_fermi_level_per_eV_per_atom": 0.29, "mean_states_per_eV_per_atom_in_ranges_from_the_fermi_level": {"−1.5 to 0 eV": 0.34, "−0.3 to 0 eV": 0.28, "0 to 0.3 eV": 0.4, "0 to 1.5 eV": 0.36}, "shares_at_the_fermi_level_percent": {"Y 4d": 45, "Ge 4p": 36, "Pd 4d": 13, "Ge 4s": 2, "the rest": 4}, "states_at_the_fermi_level_per_eV_per_atom_of_its_element": {"Y 4d": 0.52, "Pd 4d": 0.15, "Ge 4s": 0.013, "Ge 4p": 0.21}}, "structure": {"cell": {"a": 4.167, "c": 15.346}, "sites": [["Y", "3a", 0, 0, 0], ["Pd", "3b", 0, 0, 0.5], ["Ge", "6c", 0, 0, 0.223]], "relaxed_in": "r²SCAN", "starting_structure": "a calculated one from the Alexandria database"}, "ground_state": {"method": "r²SCAN", "program": "our DFT code", "energy_above_hull_meV_per_atom": 60, "magnetic_order": "none"}, "notes_on_the_results": {"notes": ["Within 1.5 eV of the Fermi level the density of states, per eV and atom and averaged over about 0.1 eV, is highest (0.70) at the upper end of that range. Within 1.5 eV of the Fermi level it is lowest (0.23) at +0.70 eV.", "The remaining notes are on the crystal's structure and ground state.", "Another structure of this formula, one from the Materials Project in space group Immm, lies 53 meV per atom below the crystal."]}, "run_times": {"this_property": ["Our DFT code, r²SCAN single point with density of states (4 atoms, 10×10×10 k-mesh, 19×19×19 k-mesh for the density of states): 22 s on 16 vCPUs (Intel Xeon)."]}}